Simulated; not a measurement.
{"subject": "A step of wet etching: the Si–Si bond of SiH₂(SiH₃)–SiH₃, attacked in water by HO₂⁻, keeping its O–O bond, with 3 further water molecules", "context": "The cluster is a free molecule that stands for one site of silicon, with no lattice to hold it. The etchant is met in the SC-1 clean. Clusters and etchants are crossed systematically, so this needn't be a workable etch, and one step's rate isn't a film's etch rate.", "cluster_smiles": "[SiH3][SiH2:1][SiH3:2]", "etchant_smiles": "[O-:3]O", "numbered_atoms": "1 is the centre, 2 leaves it, and 3 or an atom like it attacks. Protons on N, O, S and halogens are free to move, so the names are of the starting forms.", "total_charge": -1, "method": {"search": "A learned potential (OrbMol-v2), with a correction for the solvent that we fitted to DFT, searched at random for the complexes, intermediates and saddles, with protons passing directly or by way of the other molecules. It kept only paths on which the named etchant breaks the named bond, though a water may bind the centre too, and which leave the cluster's other bonds whole. So an attack by another of the molecules, on another bond or on a capping group may be faster. Most of that search ran on a quicker network that we taught to copy the potential, which then refined the lowest. All structures are closed shells, so no path by way of radicals, or of the solid's own electrons and holes, was searched.", "structures_and_vibrations": "B3LYP-D4 in PySCF, in a C-PCM continuum of water with SMD's radii (but at least 2 Å for metals), then converged the lowest candidates, followed each saddle downhill to both its ends by relaxations in short steps, and gave the vibrations, by differences of its forces. Its basis is def2-SVP on H to F, and def2-TZVP on heavier atoms without the main groups' f functions, with diffuse functions on N, chalcogens and halogens. Every structure, vibration and energy here is from DFT or beyond. ", "energies": "Final energies are single points by PySCF, in the def2-TZVPD basis with density fitting, in SMD's continuum of water at 25 °C, with SMD18's radii for Br and I and at least 2 Å for each metal. Elements past Kr have def2's scalar-relativistic core potentials, and there is no other relativity, no spin–orbit coupling and no counterpoise correction. The second continuum is C-PCM, with 1.2 times the van der Waals radii (1.32 Å for H, and at least 2.4 Å for metals) and no surface tensions. The values in a vacuum are on the same structures. There most ions with two or more negative charges don't bind their last electrons, which only the basis holds in. CCSD(T) is a composite estimate of its basis limit in a vacuum, with ωB97M-V's solvation energy added: Hartree–Fock in quadruple zeta, MP2's correlation extrapolated from triple and quadruple zeta (both by PySCF), and Psi4's DLPNO-CCSD(T) less its local MP2 in triple zeta, with its normal cut-offs, but for a tight one on pairs and looser ones on triples. The bases are jun-cc-pV(n+d)Z for H, B to F and Al to Cl, cc-pwCVnZ for the d block, and aug-cc-pwCVnZ less its highest diffuse shell for the heavier p block, with core potentials from Cu on. The d block's outer cores and the heavier p block's d shells are correlated, and other cores are frozen. On 14 small reactions of ours, the local approximation was 0.014 eV (0.6% of their mean size) from canonical CCSD(T) on average, and at most 0.04 eV (3%), and bound every complex a little too weakly.", "charges_and_bond_orders": "Charges, Wiberg's bond orders (both in intrinsic atomic orbitals) and frontier levels are ωB97M-V's in SMD. Atoms are numbered by their lines in that point's own structure, and angles are in degrees.", "free_energies": "A free energy adds to each method's energy the zero-point and thermal terms of a rigid rotor and harmonic oscillator, with Grimme's free-rotor entropy for soft modes, at 1 mol/L. Each state is the lowest arrangement that was found for it, with no symmetry number or entropy of conformers, so values are for one bond. Changes of conformer and of hydrogen bonds, the moves of protons away from an intermediate's centre or within the reactants' and products' complexes, and a metal's uptake of water are all taken to be fast.", "barriers_and_rates": "The barrier is the largest rise in free energy along the path, from the separate reactants, their complex, or any intermediate that is reached before that rise's top. B3LYP-D4, with estimated thermal terms, judges which minima off the path are so reached. But where such a minimum seemed deep enough to raise the barrier, and its way in lay within about 30 kJ/mol of that top, ωB97M-V at 25 °C settles it for all methods. Every method's barrier is along the path that is lowest by ωB97M-V, which needn't be its own lowest. Rates are Eyring's, with no tunnelling or recrossing. The continuum is that of pure water at 25 °C at every temperature, which is a rough stand-in for a hot or concentrated bath, and its own entropy is counted in the energy. Bringing molecules together costs a gas's entropy here, so a barrier from the separate reactants probably grows too fast with temperature, by roughly 15 kJ/mol in 100 K, and these rates give no reliable activation energy."}, "known_errors": "These calculations missed their check against measurements, in every method. On 31 measured rates of molecules in water, ωB97M-V's barriers are 13 kJ/mol (17%) off on average, which is over a hundredfold in rate. It orders 49 of 53 clearly different pairs of molecules' rates rightly, but its differences are about as far off as the measured ones are large. Against 19 etch rates of Si, Ge and their compounds, each taken as one site's barrier, it's 27 kJ/mol (30%) off, and orders only 16 of 21 clear pairs rightly, so it doesn't predict selectivities. Its 22 activation energies are 30 kJ/mol (51%) too low on average. No molecule tested an oxidation, fluoride's attack on Si, or any bond of Si or Ge but Si–O, and nothing tested HfO₂, ZrO₂, a low-k film or any III–V compound but AlN. For Si–Si and Si–H bonds, ωB97M-V's barriers are 4 kJ/mol (5%) off on average against five etch rates of silicon, in baths with no oxidant. In our own tests, three new searches in place of the one, with an earlier and less thorough way of following them up, moved 102 barriers by 4 kJ/mol (6%) on average, 13 of them by over 10, and by at most 26. Converging and vibrating the structures again in a triple-zeta basis on every atom moved 21 smaller cases' barriers by 1.2 kJ/mol (1.4%) on average, and by at most 4. The forces leave out the grid's response. Adding it, on a finer grid, moved 34 structures' free energies by 0.3 kJ/mol on average (0.4% of a typical barrier), and by at most 3.", "separate_reactants": {"about": "The zero of every level is the cluster alone at 1 mol/L, and the etchant together with its waters at 1 mol/L, each in the continuum. The etchant's waters are arranged as in a further search, for forms with fewer hydrogen bonds, whose softer vibrations lower the free energy. ", "cluster": {"centre": "Si2", "centre's_charge": 0.2, "centre's_neighbours": [{"atoms": "Si2–Si3", "group": "SiH₃, which leaves", "length_ang": 2.348, "bond_order": 1.01, "charge": 0.4}, {"atoms": "Si2–Si1", "group": "SiH₃", "length_ang": 2.347, "bond_order": 1.01, "charge": 0.4, "angle_from_the_leaving_atom": 111}, {"atoms": "Si2–H7", "group": "H", "length_ang": 1.489, "bond_order": 0.96, "charge": -0.11, "angle_from_the_leaving_atom": 110}, {"atoms": "Si2–H8", "group": "H", "length_ang": 1.489, "bond_order": 0.96, "charge": -0.11, "angle_from_the_leaving_atom": 110}], "highest_filled_eV": -9.796, "lowest_empty_eV": 1.121}, "etchant_with_its_waters": {"molecules": "HO₂⁻ + 3 H₂O", "highest_filled_eV": -8.871, "imaginary_modes_counted_as_real_per_cm": ["54i"]}}, "mechanism": "associative: the centre takes a new group, and the bond breaks afterwards", "lowest_path_found": [{"point": "the reactants' complex", "molecules": "Si₃H₈ + HO₂⁻ + 3 H₂O", "free_energy_at_25_C_kJ_per_mol": {"ωB97M-V": 36.8, "PBE0-D3(BJ)": 40.6, "r²SCAN-D4": 36.2, "LC-ωPBE-D3(BJ)": 42.6, "CCSD(T)": 42.5, "ωB97M-V in C-PCM": 35.1}, "energy_without_thermal_terms_by_ωB97M-V_kJ_per_mol": -29.7, "centre": "Si2", "centre's_charge": 0.22, "centre's_neighbours": [{"atoms": "Si2–Si3", "group": "SiH₃, which leaves", "length_ang": 2.34, "bond_order": 1.0, "charge": 0.4}, {"atoms": "Si2–Si1", "group": "SiH₃", "length_ang": 2.339, "bond_order": 1.0, "charge": 0.41, "angle_from_the_leaving_atom": 111}, {"atoms": "Si2–H12", "group": "H", "length_ang": 1.485, "bond_order": 0.96, "charge": -0.12, "angle_from_the_leaving_atom": 111}, {"atoms": "Si2–H13", "group": "H", "length_ang": 1.498, "bond_order": 0.93, "charge": -0.15, "angle_from_the_leaving_atom": 109}], "imaginary_modes_counted_as_real_per_cm": ["24i"]}, {"point": "saddle 1", "what": "Between the two ends of its descents, Si2–O4 forms.", "unstable_mode_per_cm": "89i", "that_mode_mostly_changes": ["Si2–O4"], "free_energy_at_25_C_kJ_per_mol": {"ωB97M-V": 42.1, "PBE0-D3(BJ)": 46.0, "r²SCAN-D4": 41.5, "LC-ωPBE-D3(BJ)": 49.3, "CCSD(T)": 48.9, "ωB97M-V in C-PCM": 37.4}, "energy_without_thermal_terms_by_ωB97M-V_kJ_per_mol": -25.5, "centre": "Si2", "centre's_charge": 0.27, "centre's_neighbours": [{"atoms": "Si2–Si3", "group": "SiH₃, which leaves", "length_ang": 2.342, "bond_order": 1.0, "charge": 0.39}, {"atoms": "Si2–Si1", "group": "SiH₃", "length_ang": 2.345, "bond_order": 0.98, "charge": 0.38, "angle_from_the_leaving_atom": 117}, {"atoms": "Si2–O4", "group": "O(O)", "length_ang": 2.347, "bond_order": 0.15, "charge": -0.54, "hydrogen_bonds_accepted": 2, "angle_from_the_leaving_atom": 86}, {"atoms": "Si2–H12", "group": "H", "length_ang": 1.49, "bond_order": 0.93, "charge": -0.14, "angle_from_the_leaving_atom": 116}, {"atoms": "Si2–H13", "group": "H", "length_ang": 1.526, "bond_order": 0.85, "charge": -0.21, "angle_from_the_leaving_atom": 99}], "other_imaginary_modes_counted_as_real_per_cm": ["11i"]}, {"point": "intermediate 1", "what": "an adduct", "molecules": "Si₃H₉O₂⁻ + 3 H₂O", "free_energy_at_25_C_kJ_per_mol": {"ωB97M-V": 33.2, "PBE0-D3(BJ)": 37.9, "r²SCAN-D4": 32.2, "LC-ωPBE-D3(BJ)": 43.2, "CCSD(T)": 39.5, "ωB97M-V in C-PCM": 26.5}, "energy_without_thermal_terms_by_ωB97M-V_kJ_per_mol": -35.2, "centre": "Si2", "centre's_charge": 0.36, "centre's_neighbours": [{"atoms": "Si2–Si3", "group": "SiH₃, which leaves", "length_ang": 2.357, "bond_order": 0.95, "charge": 0.34}, {"atoms": "Si2–Si1", "group": "SiH₃", "length_ang": 2.345, "bond_order": 0.98, "charge": 0.35, "angle_from_the_leaving_atom": 118}, {"atoms": "Si2–O4", "group": "O(O)", "length_ang": 1.985, "bond_order": 0.3, "charge": -0.53, "hydrogen_bonds_accepted": 2, "angle_from_the_leaving_atom": 86}, {"atoms": "Si2–H12", "group": "H", "length_ang": 1.565, "bond_order": 0.77, "charge": -0.27, "angle_from_the_leaving_atom": 90}, {"atoms": "Si2–H13", "group": "H", "length_ang": 1.499, "bond_order": 0.91, "charge": -0.17, "angle_from_the_leaving_atom": 124}]}, {"point": "held point 1", "what": "No lower saddle was found for this part, in which Si2–Si3 breaks. In its place this is the structure relaxed with Si2–Si3 held apart, from which DFT falls to the bonded side when it's let go.", "force_left_on_that_bond_eV_per_ang": 0.09, "free_energy_at_25_C_kJ_per_mol": {"ωB97M-V": 75.6, "PBE0-D3(BJ)": 86.7, "r²SCAN-D4": 83.9, "LC-ωPBE-D3(BJ)": 99.6, "CCSD(T)": 86.9, "ωB97M-V in C-PCM": 66.9}, "energy_without_thermal_terms_by_ωB97M-V_kJ_per_mol": 11.3, "centre": "Si2", "centre's_charge": 0.81, "centre's_neighbours": [{"atoms": "Si2–Si3", "group": "SiH₃, which leaves", "length_ang": 4.217, "bond_order": 0, "charge": -0.31}, {"atoms": "Si2–Si1", "group": "SiH₃", "length_ang": 2.349, "bond_order": 0.97, "charge": 0.35, "angle_from_the_leaving_atom": 67}, {"atoms": "Si2–O4", "group": "O(O)", "length_ang": 1.706, "bond_order": 0.68, "charge": -0.56, "hydrogen_bonds_accepted": 0, "angle_from_the_leaving_atom": 174}, {"atoms": "Si2–H12", "group": "H", "length_ang": 1.48, "bond_order": 0.91, "charge": -0.16, "angle_from_the_leaving_atom": 70}, {"atoms": "Si2–H13", "group": "H", "length_ang": 1.484, "bond_order": 0.93, "charge": -0.14, "angle_from_the_leaving_atom": 84}]}, {"point": "intermediate 2", "what": "an intermediate with the bond broken and a new group on the centre", "molecules": "Si₂H₆O₂ + SiH₃⁻ + 3 H₂O", "free_energy_at_25_C_kJ_per_mol": {"ωB97M-V": 66.3, "PBE0-D3(BJ)": 74.5, "r²SCAN-D4": 67.9, "LC-ωPBE-D3(BJ)": 88.7, "CCSD(T)": 75.8, "ωB97M-V in C-PCM": 57.2}, "energy_without_thermal_terms_by_ωB97M-V_kJ_per_mol": 4.4, "centre": "Si2", "centre's_charge": 0.83, "centre's_neighbours": [{"atoms": "Si2–Si3", "group": "SiH₃, which leaves", "length_ang": 4.521, "bond_order": 0, "charge": -0.2}, {"atoms": "Si2–Si1", "group": "SiH₃", "length_ang": 2.348, "bond_order": 0.97, "charge": 0.35, "angle_from_the_leaving_atom": 60}, {"atoms": "Si2–O4", "group": "O(O)", "length_ang": 1.7, "bond_order": 0.67, "charge": -0.54, "hydrogen_bonds_accepted": 1, "angle_from_the_leaving_atom": 52}, {"atoms": "Si2–H12", "group": "H", "length_ang": 1.485, "bond_order": 0.93, "charge": -0.14, "angle_from_the_leaving_atom": 123}, {"atoms": "Si2–H13", "group": "H", "length_ang": 1.484, "bond_order": 0.92, "charge": -0.15, "angle_from_the_leaving_atom": 125}]}, {"point": "saddle 2", "what": "Between the two ends of its descents, H17 moves from O5 to Si3.", "unstable_mode_per_cm": "616i", "that_mode_mostly_changes": ["Si3–H17", "O5–H17"], "free_energy_at_25_C_kJ_per_mol": {"ωB97M-V": 64.7, "PBE0-D3(BJ)": 71.7, "r²SCAN-D4": 61.0, "LC-ωPBE-D3(BJ)": 84.8, "CCSD(T)": 74.8, "ωB97M-V in C-PCM": 56.7}, "energy_without_thermal_terms_by_ωB97M-V_kJ_per_mol": 8.9, "note": "By ωB97M-V, with the thermal terms, it lies under a neighbouring minimum, and so is no barrier from that side.", "centre": "Si2", "centre's_charge": 0.84, "centre's_neighbours": [{"atoms": "Si2–Si3", "group": "SiH₃, which leaves", "length_ang": 4.48, "bond_order": 0, "charge": -0.09}, {"atoms": "Si2–Si1", "group": "SiH₃", "length_ang": 2.348, "bond_order": 0.97, "charge": 0.34, "angle_from_the_leaving_atom": 61}, {"atoms": "Si2–O4", "group": "O(O)", "length_ang": 1.694, "bond_order": 0.68, "charge": -0.55, "hydrogen_bonds_accepted": 1, "angle_from_the_leaving_atom": 52}, {"atoms": "Si2–H12", "group": "H", "length_ang": 1.486, "bond_order": 0.93, "charge": -0.15, "angle_from_the_leaving_atom": 123}, {"atoms": "Si2–H13", "group": "H", "length_ang": 1.485, "bond_order": 0.92, "charge": -0.16, "angle_from_the_leaving_atom": 126}], "other_changing_bonds": [{"atoms": "Si3–H17", "length_ang": 1.914, "bond_order": 0.46}, {"atoms": "O5–H17", "length_ang": 1.168, "bond_order": 0.46}]}, {"point": "the products' complex", "molecules": "Si₂H₇O₃⁻ + SiH₄ + 2 H₂O", "free_energy_at_25_C_kJ_per_mol": {"ωB97M-V": -53.8, "PBE0-D3(BJ)": -26.8, "r²SCAN-D4": -40.7, "LC-ωPBE-D3(BJ)": -35.4, "CCSD(T)": -43.8, "ωB97M-V in C-PCM": -53.4}, "energy_without_thermal_terms_by_ωB97M-V_kJ_per_mol": -110.4, "centre": "Si2", "centre's_charge": 0.89, "centre's_neighbours": [{"atoms": "Si2–Si3", "group": "SiH₄, which leaves", "length_ang": 4.151, "bond_order": 0, "charge": 0.57}, {"atoms": "Si2–Si1", "group": "SiH₃", "length_ang": 2.373, "bond_order": 0.9, "charge": 0.28}, {"atoms": "Si2–O4", "group": "O(O)", "length_ang": 1.883, "bond_order": 0.44, "charge": -0.55, "hydrogen_bonds_accepted": 1}, {"atoms": "Si2–O6", "group": "OH", "length_ang": 1.801, "bond_order": 0.51, "charge": -0.92, "hydrogen_bonds_accepted": 1}, {"atoms": "Si2–H12", "group": "H", "length_ang": 1.493, "bond_order": 0.87, "charge": -0.21}, {"atoms": "Si2–H13", "group": "H", "length_ang": 1.494, "bond_order": 0.89, "charge": -0.2}], "imaginary_modes_counted_as_real_per_cm": ["18i"]}], "barrier": {"at_25_C_kJ_per_mol": {"ωB97M-V": 75.6, "PBE0-D3(BJ)": 86.7, "r²SCAN-D4": 83.9, "LC-ωPBE-D3(BJ)": 99.6, "CCSD(T)": 86.9, "ωB97M-V in C-PCM": 66.9}, "range_over_the_methods_kJ_per_mol": 32.7, "that_range_as_percent_of_ωB97M-V's_barrier": 43, "by_ωB97M-V_it_runs": "from the separate reactants to held point 1", "its_parts_by_ωB97M-V_kJ_per_mol": {"energy_in_a_vacuum": -44.6, "the_continuum": 55.9, "zero_point_energy": 7.8, "thermal_enthalpy": -2.7, "minus_T_times_entropy": 59.1}, "the_same_rise_by_the_structures'_B3LYP-D4_kJ_per_mol": 98.6}, "rates": [{"celsius": 25, "barrier_by_ωB97M-V_kJ_per_mol": 75.6, "log10_of_the_rate_per_second_with_1_mol_per_L_of_etchant": {"ωB97M-V": -0.4, "PBE0-D3(BJ)": -2.4, "r²SCAN-D4": -1.9, "LC-ωPBE-D3(BJ)": -4.7, "CCSD(T)": -2.4, "ωB97M-V in C-PCM": 1.1}, "log10_of_the_dilute_rate_constant_from_the_separate_reactants_by_ωB97M-V_L_per_mol_s": -0.4}, {"celsius": 80, "barrier_by_ωB97M-V_kJ_per_mol": 86.1, "log10_of_the_rate_per_second_with_1_mol_per_L_of_etchant": {"ωB97M-V": 0.1, "PBE0-D3(BJ)": -1.5, "r²SCAN-D4": -1.1, "LC-ωPBE-D3(BJ)": -3.4, "CCSD(T)": -1.6, "ωB97M-V in C-PCM": 1.4}}], "net_reaction": {"about": "That bond's reaction with the neutral reagent, between separate molecules in the continuum with no explicit water, each at 1 mol/L but for water, which is pure. Against eight measured equilibria, ωB97M-V's net reactions are 28 kJ/mol (109%) too favourable for the four in which HF replaces a borate's OH, and 6 (47%) off on average for the rest.", "smiles": "OO + [SiH3][SiH2][SiH3] >> OO[SiH2][SiH3] + [SiH4]", "free_energy_at_25_C_kJ_per_mol": {"ωB97M-V": -56.4, "PBE0-D3(BJ)": -34.0, "r²SCAN-D4": -50.4, "LC-ωPBE-D3(BJ)": -39.5, "CCSD(T)": -51.7, "ωB97M-V in C-PCM": -60.8}, "energy_without_thermal_terms_by_ωB97M-V_kJ_per_mol": -52.4}, "other_saddles_or_held_points": {"about": "These are the structures' own B3LYP-D4 energies, with no thermal terms, above the reactants' complex. None is on the paths above.", "list": [{"between": ["the products' complex", "intermediate 1"], "is_a_saddle": true, "energy_kJ_per_mol": 59.5, "changing_bonds_ang": ["Si–Si 2.77"]}]}, "starts_in_the_search": 9127, "doubts": ["Some of these results are doubtful; see the notes after them."], "series": ["Si–SiH₃, with H or SiH₃ on the centre, in which what changes is the number of SiH₃ groups on the centre", "Si(SiH₃)–SiH₃, with H or OH on the centre, in which what changes is the number of OH groups on the centre", "Si(SiH₃)–SiH₃, with H or F on the centre, in which what changes is the number of F groups on the centre", "MH₂ with two M′H₃ groups, one of which leaves, in which what changes is the elements M and M′", "SiH₂(SiH₃)–SiH₃ with each etchant"], "structures_ang": {"the separate cluster": ["Si 0.111 -1.782 0.814", "Si -0.860 0.305 0.353", "Si 0.521 1.559 -1.073", "H 0.327 -2.533 -0.451", "H 1.427 -1.596 1.481", "H -0.759 -2.597 1.703", "H -2.189 0.105 -0.289", "H -1.071 1.049 1.626", "H -0.070 2.893 -1.359", "H 0.709 0.839 -2.360", "H 1.854 1.757 -0.445"], "the reactants' complex": ["Si -0.338 -1.332 -2.280", "Si 1.420 -0.148 -1.290", "Si 0.977 2.150 -1.316", "O -0.850 0.219 0.330", "O -2.168 0.792 0.064", "O 0.067 1.385 2.455", "O 0.587 -1.193 3.432", "O -1.232 -2.063 1.483", "H 0.041 -1.851 -3.627", "H -0.746 -2.506 -1.464", "H -1.527 -0.462 -2.483", "H 1.687 -0.631 0.089", "H 2.679 -0.410 -2.058", "H 1.872 2.866 -2.272", "H -0.418 2.424 -1.748", "H 1.190 2.768 0.019", "H -2.171 0.869 -0.905", "H -0.296 0.981 1.591", "H 0.807 1.946 2.180", "H 0.509 -0.245 3.180", "H -0.013 -1.634 2.788", "H -1.109 -1.180 0.983", "H -0.966 -2.747 0.851"], "saddle 1": ["Si -0.531 0.514 2.087", "Si 1.574 0.633 1.061", "Si 2.597 -1.396 0.494", "O 0.225 0.273 -0.826", "O 1.060 0.443 -2.008", "O -1.146 -1.920 -1.272", "O -1.740 1.944 -1.295", "O -3.444 -0.296 -1.330", "H -0.383 0.136 3.521", "H -1.220 1.836 2.054", "H -1.443 -0.477 1.458", "H 1.896 1.796 0.187", "H 2.433 0.996 2.267", "H 1.769 -2.301 -0.344", "H 3.879 -1.162 -0.232", "H 2.949 -2.141 1.737", "H 1.598 1.223 -1.777", "H -1.058 -2.480 -0.487", "H -0.569 -1.113 -1.082", "H -1.812 2.550 -0.543", "H -0.957 1.340 -1.079", "H -2.718 -0.959 -1.293", "H -2.959 0.559 -1.300"], "intermediate 1": ["Si -2.012 -0.026 -2.206", "Si -0.739 1.420 -0.870", "Si 1.608 1.281 -1.034", "O -0.572 0.098 0.601", "O -1.849 -0.182 1.241", "O 1.971 -2.241 2.276", "O 1.026 0.379 2.752", "O 0.380 -2.339 -0.051", "H -2.309 -1.376 -1.649", "H -3.327 0.586 -2.566", "H -1.299 -0.245 -3.500", "H -0.750 2.515 -1.988", "H -1.458 2.277 0.128", "H 1.961 1.108 -2.473", "H 2.226 2.572 -0.606", "H 2.312 0.206 -0.281", "H -2.100 0.687 1.606", "H 1.723 -1.324 2.528", "H 1.448 -2.393 1.458", "H 0.453 0.345 1.937", "H 1.690 1.059 2.564", "H -0.363 -2.959 -0.025", "H -0.019 -1.451 0.156"], "held point 1": ["Si -1.662 -1.209 0.822", "Si -1.594 0.814 -0.370", "Si 0.164 -2.410 -2.442", "O -2.208 2.065 0.616", "O -1.592 1.955 1.931", "O 0.786 3.038 1.535", "O 2.059 0.647 1.418", "O 2.308 -0.153 -1.170", "H -0.358 -1.474 1.484", "H -2.711 -1.104 1.873", "H -2.006 -2.353 -0.057", "H -0.224 1.183 -0.792", "H -2.512 0.871 -1.534", "H 0.739 -2.973 -3.743", "H -0.032 -3.749 -1.733", "H -1.272 -2.255 -2.938", "H -0.726 2.457 1.818", "H 1.149 3.535 2.283", "H 1.309 2.192 1.498", "H 1.489 -0.002 1.859", "H 2.131 0.325 0.482", "H 1.612 -0.796 -1.511", "H 3.152 -0.605 -1.331"], "intermediate 2": ["Si -1.395 -2.630 -1.375", "Si -2.379 -0.512 -1.128", "Si 1.632 -1.360 0.777", "O -1.383 0.576 -0.282", "O -1.182 0.038 1.059", "O -0.480 2.424 2.426", "O 1.061 1.548 -1.245", "O 1.742 3.178 0.870", "H -1.350 -3.367 -0.090", "H -0.026 -2.511 -1.936", "H -2.236 -3.400 -2.334", "H -2.533 0.183 -2.431", "H -3.689 -0.594 -0.437", "H 2.406 -0.899 -0.457", "H 1.854 -2.854 0.620", "H 2.709 -1.075 1.813", "H -0.234 -0.464 0.984", "H 0.312 2.709 1.919", "H -0.752 1.588 1.991", "H 0.180 1.238 -0.940", "H 1.622 0.758 -1.150", "H 2.559 2.827 1.257", "H 1.563 2.599 0.089"], "saddle 2": ["Si -1.387 -2.627 -1.328", "Si -2.384 -0.512 -1.121", "Si 1.626 -1.219 0.747", "O -1.398 0.594 -0.300", "O -1.171 0.040 1.035", "O -0.473 2.358 2.430", "O 0.944 1.708 -1.303", "O 1.879 2.942 0.981", "H -1.328 -3.334 -0.025", "H -0.018 -2.513 -1.891", "H -2.217 -3.435 -2.265", "H -2.561 0.147 -2.440", "H -3.693 -0.600 -0.425", "H 2.314 -0.909 -0.571", "H 1.865 -2.713 0.819", "H 2.691 -0.730 1.709", "H -0.125 -0.471 0.944", "H 0.365 2.594 1.973", "H -0.761 1.534 1.975", "H 0.107 1.313 -0.967", "H 1.526 0.943 -1.440", "H 2.600 2.390 1.322", "H 1.601 2.500 0.140"], "the products' complex": ["Si 1.892 1.096 1.335", "Si -0.371 1.174 0.625", "Si -0.049 -2.651 -0.959", "O 0.302 2.190 -0.811", "O -0.758 2.560 -1.747", "O -0.885 0.086 1.966", "O 2.081 0.919 -2.419", "O -3.167 -1.307 1.617", "H 2.842 2.073 0.730", "H 1.962 1.301 2.813", "H 2.466 -0.259 1.085", "H -0.939 0.207 -0.362", "H -1.252 2.309 1.030", "H -1.521 -2.538 -0.814", "H 0.295 -4.044 -1.344", "H 0.422 -1.728 -2.020", "H -0.967 1.715 -2.187", "H -0.823 0.477 2.850", "H 1.439 1.382 -1.820", "H 1.737 0.017 -2.488", "H -2.326 -0.792 1.747", "H 0.611 -2.321 0.325", "H -2.991 -1.866 0.846"]}, "notes_on_the_results": {"doubts": ["The highest point of the climb is held point 1, and no saddle, so the barrier is only a rough one."]}, "run_times": ["search by a learned potential (OrbMol-v2) plus a model of solvation, 3 runs (11 to 23 atoms): 46 to 1,365 s each on 16 vCPUs (AMD EPYC).", "convergence of saddles, with the descents to their ends, by B3LYP-D4 in C-PCM water, in PySCF, 5 runs (23 atoms): 397 to 601 s each on 8 vCPUs (AMD EPYC).", "relaxation of the lowest candidates by B3LYP-D4 in C-PCM water, in PySCF, 4 runs (23 atoms): 256 to 351 s each on 8 vCPUs (AMD EPYC, Intel Xeon).", "vibrations by B3LYP-D4 in C-PCM water, in PySCF, 7 runs (23 atoms): 349 to 580 s each on 16 vCPUs (AMD EPYC).", "def2-TZVPD single points in PySCF, in four functionals in SMD water, and in ωB97M-V also in C-PCM and a vacuum, 13 runs (4 to 23 atoms): 22 to 622 s each on 4 vCPUs (AMD EPYC, Intel Xeon).", "relaxation of the lowest candidates by B3LYP-D4 in C-PCM water, in PySCF, 5 runs (4 to 12 atoms): 15 to 139 s each on 4 vCPUs (AMD EPYC).", "vibrations by B3LYP-D4 in C-PCM water, in PySCF, 5 runs (4 to 12 atoms): 13 to 170 s each on 4 vCPUs (AMD EPYC, Intel Xeon).", "search by a learned potential (OrbMol-v2) plus a model of solvation, 3 runs (4 to 10 atoms): 16 to 232 s each on 4 vCPUs (AMD EPYC)."]}